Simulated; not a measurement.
{"formula": "Ca3MgSi2O8", "space_group": "P2_1/c", "property": "surface energy and band edges", "of": {"face": "(1 0 1)", "termination": "Ca, with Ca2O2 at 0.11 Å beneath it as cut"}, "method": {"name": "r²SCAN on a slab, with HSE06 for the band edges that are marked so", "program": "dft", "known_error": "In our tests on ten faces, ionisation energies were on average 0.4 eV off in HSE06 and 0.8 in r²SCAN, and up to 1.1 and 1.7 too low (MgO), and seven faces' affinities 0.3 and 0.4 eV off on average, and up to 0.9 and 1.2; the surface energy is untested."}, "notes": ["The band edges are the crystal's own, and leave out the face's states in the gap.", "The cut parts a slightly buckled plane of atoms, and a face that ends in the whole plane can have very different values.", "The cut breaks 25.1 Ca–O (2.30 to 2.85 Å) and 4.6 Mg–O (2.00 to 2.09 Å) bonds per nm², for the two new faces together.", "The slab is bare and stoichiometric. A learned potential (PET-OMat) chose its cut and starting positions, from which r²SCAN relaxed it, with its middle held. A reconstruction may have been missed.", "The remaining notes are on the crystal's structure and ground state.", "The gap in r²SCAN is typically 20 to 30% too narrow, by our tests."], "caution": "Some of these results are doubtful; see the notes after them.", "structure": {"cell": {"a": 9.345, "b": 5.294, "c": 13.258, "beta": 92.33}, "sites": [["Ca", "4e", 0.0738, 0.2286, 0.4204], ["Ca", "4e", 0.2195, 0.6766, 0.2577], ["Ca", "4e", 0.424, 0.2391, 0.0979], ["Mg", "4e", 0.2539, 0.7416, 0.5048], ["Si", "4e", 0.0938, 0.2263, 0.1418], ["Si", "4e", 0.3973, 0.2281, 0.3679], ["O", "4e", 0.0588, 0.7025, 0.4235], ["O", "4e", 0.067, 0.1902, 0.7559], ["O", "4e", 0.1747, 0.0415, 0.5842], ["O", "4e", 0.1866, 0.5286, 0.6278], ["O", "4e", 0.3022, 0.086, 0.938], ["O", "4e", 0.3232, 0.5519, 0.8747], ["O", "4e", 0.402, 0.1373, 0.7592], ["O", "4e", 0.447, 0.7121, 0.0725]], "relaxed_in": "r²SCAN", "starting_structure": "a measured one from the Crystallography Open Database", "slab": {"atoms": 168, "thickness_A": 22.5, "surface_cell": {"a": 5.29, "b": 16.53, "gamma": 90.0}}}, "values": {"surface_energy_J_per_m2": 1.22, "ionisation_energy_eV": 5.23, "electron_affinity_eV": -0.59, "ionisation_energy_hse06_eV": 5.98, "electron_affinity_hse06_eV": -0.83, "gap_at_face_eV": 3.27, "filled_surface_states_above_valence_top_eV": 0.82, "empty_surface_states_below_conduction_bottom_eV": 1.74, "tensile_surface_stress_averaged_over_directions_N_per_m": 0.5, "outer_atoms_move_out_from_slab_middle_A": {"Ca": -0.11}}, "ground_state": {"method": "r²SCAN", "program": "dft", "energy_above_hull_meV_per_atom": 17, "magnetic_order": "none"}, "notes_on_the_results": {"notes": ["The lowest of the face's empty states lies only 1.15 eV under the vacuum level, and so may reach well outside the face."]}, "run_times": {"this_property": ["The learned potential PET-OMat, first guess at the structure, which DFT may not use (56 atoms): 19 s on 4 vCPUs (AMD EPYC).", "The learned potential PET-OMat, screening and relaxations of candidate slabs, 4 runs: from 5.1 min (at most 128 atoms, 1 face) to 21 min (at most 200 atoms, 6 faces) on 16 vCPUs (AMD EPYC), summing to 44 min.", "r²SCAN relaxation in a fixed cell, 6 runs (cell with vacuum): from 44 s (56 atoms, 8 k-points, 9 steps) to 2.6 min (168 atoms, 8 k-points, 8 steps) on 16 vCPUs (AMD EPYC), summing to 8.8 min.", "r²SCAN single point, 12 runs: from 11 s (56 atoms, 32 k-points) to 1.7 min (168 atoms, 8 k-points, cell with vacuum) on 16 vCPUs (AMD EPYC), summing to 8.5 min.", "r²SCAN single point with band energies, 4 runs: from 11 s (56 atoms, 18 k-points, bands at 1 k-point) to 4.4 min (168 atoms, 8 k-points, bands at 22 k-points, cell with vacuum) on 16 vCPUs (AMD EPYC), summing to 11 min.", "r²SCAN single point with band energies (56 atoms, 8 k-points, bands at 1 k-point): 22 s on 4 vCPUs (AMD EPYC).", "HSE06 single point with band energies (56 atoms, 8 k-points, bands at 1 k-point): 26 s on 32 vCPUs (AMD EPYC).", "HSE06 single point, 3 runs (cell with vacuum): from 81 s (56 atoms, 6 k-points) to 2.4 min (112 atoms, 3 k-points) on 16 vCPUs (AMD EPYC), summing to 5.7 min.", "Together these used 21 vCPU-hours.", "These runs were for 3 cuts of its faces together."]}}